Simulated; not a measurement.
{"formula": "AgNbF6", "space_group": "P4_2/mcm", "property": "band gap under pressure", "method": {"name": "r²SCAN, from cells of slightly less and more volume with the shape and atoms relaxed, at 0 K", "program": "dft", "known_error": "In our tests of r²SCAN on nine mostly stiff crystals without moments, the gap's dE/d ln V was on average 1.0 eV from the measured one and its dE/dP 7 meV per GPa, though a soft crystal's error per GPa can be many times that."}, "notes": ["The remaining notes are on the crystal's structure and ground state.", "r²SCAN puts Cu's and Ag's filled d levels too high, so such a compound's gap is typically 1 to 2 eV too narrow, and can close."], "structure": {"cell": {"a": 4.998, "c": 9.356}, "sites": [["Ag", "2b", 0, 0, 0.25], ["Nb", "2c", 0.5, 0.5, 0], ["F", "4i", 0.23, 0.23, 0], ["F", "8o", 0.3076, 0.3076, 0.3573]], "relaxed_in": "r²SCAN", "starting_structure": "a calculated one from the Materials Project"}, "values": {"gap_slope_with_pressure_meV_per_GPa": -131, "gap_slope_with_log_volume_eV": 5.31, "least_direct_gap_slope_with_log_volume_eV": 5.28, "hydrostatic_bulk_modulus_GPa": 40.6}, "ground_state": {"method": "r²SCAN", "program": "dft", "energy_above_hull_meV_per_atom": 0, "band_gap_eV": 3.24, "magnetic_order": "none"}, "notes_on_the_results": {"notes": ["With 2% less and more volume (steps of 0.02 in ln V), and the shape and atoms relaxed, the pressure changes by +0.87 and −0.75 GPa, which is a bulk modulus of 40.6 GPa. Each 1% of volume changes a by 0.29% and c by 0.42%.", "The r²SCAN gap changes by −105 meV when squeezed and by +107 meV when stretched, so dE/d ln V is 5.31 eV and dE/dP is −130.6 meV per GPa.", "The least direct gap changes by −105 meV when squeezed and by +107 meV when stretched, so its dE/d ln V is 5.28 eV and its dE/dP is −130.1 meV per GPa."]}, "run_times": {"this_property": ["r²SCAN relaxation in a fixed cell, 5 runs (16 atoms, 192 k-points): from 7 s (1 step) to 19 s (3 steps) on 16 vCPUs, summing to 54 s.", "r²SCAN single point with band energies, 3 runs (16 atoms, 75 k-points, bands at 22 k-points): 10 to 13 s each on 4 vCPUs (AMD EPYC), summing to 34 s.", "Together these used 17 vCPU-minutes."]}}